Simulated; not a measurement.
{"formula": "HfMn6Si6", "space_group": "P6/mmm", "property": "magnetic ground state among collinear orders", "method": {"name": "r²SCAN", "program": "dft", "known_error": "On metals of V to Ni other than oxides and halides in our tests, it told rightly whether a magnet has a net moment or is an antiferromagnet in 82 of 96, made strong magnets' net moments 14% too large on average, and gave moments to 13 of 22 that have no magnetic order. Its competing phases and elements may have used any of our builds. Put on one zero, their energies agreed within 0.13 meV per atom in nine of ten, but about one magnetic run in fifty ended in another state."}, "notes": ["The moments are spins alone, and a site's is that within a sphere whose radius is about 0.4 of its atom's shortest bond.", "A label such as Si2 counts that element's sites, in the structure's order.", "The values with spin–orbit coupling rest on a further run, with no atom moved and the spins started along c. All the others leave it out.", "Plain r²SCAN's moments in the antiferromagnetic metals that we tested were about right where the measured ones are large, but 1 to 2 μB too high where those are about 2 μB or less. Plain r²SCAN also gives moments, small or large, to many metals that have no magnetic order."], "caution": "Some of these results are doubtful; see the notes after them.", "structure": {"cell": {"a": 4.96, "c": 7.856}, "sites": [["Hf", "1a", 0, 0, 0], ["Mn", "6i", 0.5, 0, 0.2492], ["Si", "2c", "1/3", "2/3", 0], ["Si", "2d", "1/3", "2/3", 0.5], ["Si", "2e", 0, 0, 0.3453]], "relaxed_in": "r²SCAN", "starting_structure": "a calculated one, made by putting other elements into a structure from the Materials Project or the Crystallography Open Database and relaxing it with the learned potential PET-OMat"}, "values": {"magnetic_order": "antiferromagnetic", "kind_of_order_is_decided_in_this_method": true, "net_moment_μB_per_formula_unit": 0.0, "site_moments_μB": {"Mn": [2.19, -2.19], "Si2": [0.11, -0.11], "Si3": [0.11, -0.11]}, "with_spin_orbit": {"sizes_of_spin_moments_μB": {"Mn": 2.19}}, "without_it_on_the_same_k_points": {"sizes_of_spin_moments_μB": {"Mn": 2.19}}, "list_of_orders": [{"order": "the ground state's order (spins opposed in none of the Mn–Mn pairs at 2.48 Å and half at 3.93 Å)", "energy_meV_per_magnetic_atom": -28}, {"order": "parallel spins", "energy_meV_per_magnetic_atom": 0}, {"order": "spins opposed in none of the Mn–Mn pairs at 2.48 Å and all at 3.93 Å", "energy_meV_per_magnetic_atom": 28}, {"order": "spins opposed in 1/3 of the Mn–Mn pairs at 2.48 Å and 1/3 at 3.93 Å", "energy_meV_per_magnetic_atom": 109}, {"order": "spins opposed in all of the Mn–Mn pairs at 2.48 Å and all at 3.93 Å (2.4 μB on only 2/3 of the Mn)", "energy_meV_per_magnetic_atom": 182}]}, "ground_state": {"method": "r²SCAN", "program": "dft", "energy_above_hull_meV_per_atom": 3}, "notes_on_the_results": {"notes": ["By their coarse meshes of k-points, the list's energies can be several meV off.", "Spins are parallel out to 2.48 Å, and opposed in all of the Mn–Mn pairs at 3.92 Å and in none at 3.94 Å. The spins form (001) layers 3.9 Å apart, two up and two down.", "This is the lowest state found from 19 collinear starts. The list's distances and energies, per Mn, are from rougher runs with fewer k-points, on the structure relaxed from parallel spins. With the two compared states relaxed and with the full k-points, this state lies 26 meV per Mn below parallel spins. The list leaves out further states, from +22 up."]}}